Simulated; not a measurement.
{"series": "A molecule breaks one of a surface atom's bonds (the etchant: H₂O; the surface: 4H-SiC(000-1), with one H on each top C atom; the site: 1; the bond: to H; the atom's end groups: H; the atom's bonds to the solid: 3)", "what_changes": "the proton's relay", "about": "These values are gathered from the members' own records, and the series may have further members that aren't given here. A pair of members is compared in the methods that have both. The methods disagree on it if two put it in opposite orders, each by more than any stated margin, and it's otherwise too close to tell if one is within that margin. Signs are counted likewise. A percentage is null where the mean size is within the margin. Agreement between methods doesn't show that they're right.", "quantities": [{"quantity": "the adsorption energy, in eV", "methods_and_checks": [{"for": ["H₂O"], "about": "Plane-wave PAW DFT on slabs in VASP 6.6.1, with no zero-point terms. A learned potential proposed the structures, r²SCAN+rVV10 converged them, and any other method is a single point on those. Where 17 saddles from the same search were set against experiments, mostly for small molecules on silicon and metals, r²SCAN+rVV10's energy from the gas was off by 0.38 eV on average (70% of their mean size), and too low in 16. Against seven measured activation energies of eliminations from silanes, halodisilanes and germanes in the gas, r²SCAN+rVV10 with zero-point terms was off by 0.18 eV on average (8%), and missed our mark on the changes between like reactions (0.28 eV off, or about 100% of their mean size). On those molecules ωB97M-V (7%) and CCSD(T) (5%) met our marks. The highest step of one atom's removal didn't predict the measured activation energies of eight whole etches of Si and SiO₂, and missed our mark. Three of those, all by halogens or their atoms, had a stage for which no path to a stable product was found, and the other five were off by 0.8 eV on average (about 80%). These checks, and any counts of repeated searches, are from calculations in our DFT code, another code. The quickest 26 of 28 steps that were searched afresh in both codes had the same sort of outcome, though in one a search found only a part of the path. Their r²SCAN+rVV10 barriers and other energies differed by a mean 0.018 eV (under 2%), and by at most 0.05 eV but for two reaction energies (0.13 and 0.28 eV), whose searches probably found different products. The other 2 weren't compared. RPBE has no dispersion term, so can put a state that dispersion binds, as it does a large adsorbed molecule, far too high. The methods' agreement is therefore also counted without it."}, {"for": ["none"], "about": "Plane-wave PAW DFT on slabs in VASP 6.6.1, with no zero-point terms. A learned potential proposed the structures, r²SCAN+rVV10 converged them, and any other method is a single point on those. Where 17 saddles from the same search were set against experiments, mostly for small molecules on silicon and metals, r²SCAN+rVV10's energy from the gas was off by 0.38 eV on average (70% of their mean size), and too low in 16. Against seven measured activation energies of eliminations from silanes, halodisilanes and germanes in the gas, r²SCAN+rVV10 with zero-point terms was off by 0.18 eV on average (8%), and missed our mark on the changes between like reactions (0.28 eV off, or about 100% of their mean size). On those molecules ωB97M-V (7%) and CCSD(T) (5%) met our marks. The highest step of one atom's removal didn't predict the measured activation energies of eight whole etches of Si and SiO₂, and missed our mark. Three of those, all by halogens or their atoms, had a stage for which no path to a stable product was found, and the other five were off by 0.8 eV on average (about 80%). These checks, and any counts of repeated searches, are from calculations in our DFT code, another code. The quickest 26 of 28 steps that were searched afresh in both codes had the same sort of outcome, though in one a search found only a part of the path. Their r²SCAN+rVV10 barriers and other energies differed by a mean 0.018 eV (under 2%), and by at most 0.05 eV but for two reaction energies (0.13 and 0.28 eV), whose searches probably found different products. The other 2 weren't compared. RPBE has no dispersion term, so can put a state that dispersion binds, as it does a large adsorbed molecule, far too high. The methods' agreement is therefore also counted without it. A value “on a cluster” is a hybrid's on the slab, corrected to the named method on a cluster that is cut from it, and so isn't independent of that hybrid's."}], "members": [{"member": "H₂O", "note": "Its own record lists a doubt.", "r²SCAN+rVV10": -0.54, "HSE06-D3(BJ)": -0.52, "rev-vdW-DF2": -0.49, "RPBE": -0.05}, {"member": "none", "note": "Its own record lists a doubt.", "r²SCAN+rVV10": -0.17, "CCSD(T) on a cluster": -0.14, "HSE06-D3(BJ)": -0.16, "rev-vdW-DF2": -0.14, "RPBE": 0.05, "ωB97M-V on a cluster": -0.15}], "agreement": {"margin": 0.03, "all methods but RPBE and CCSD(T) on a cluster and ωB97M-V on a cluster": {"on_each_member's_sign": {"agree": 2, "disagree": 0}, "on_each_pair's_order": {"agree": 1, "disagree": 0}}, "all methods": {"on_each_member's_sign": {"agree": 1, "disagree": 1}, "on_each_pair's_order": {"agree": 1, "disagree": 0}}, "HSE06-D3(BJ) against r²SCAN+rVV10": {"on_each_member's_sign": {"agree": 2, "disagree": 0}, "on_each_pair's_order": {"agree": 1, "disagree": 0}, "mean_difference": 0.015, "mean_absolute_difference_as_percent_of_the_mean_size": 4.2, "mean_absolute_difference_in_changes_between_members_as_percent_of_their_mean_size": 2.7}, "rev-vdW-DF2 against r²SCAN+rVV10": {"on_each_member's_sign": {"agree": 2, "disagree": 0}, "on_each_pair's_order": {"agree": 1, "disagree": 0}, "mean_difference": 0.04, "mean_absolute_difference_as_percent_of_the_mean_size": 11.3, "mean_absolute_difference_in_changes_between_members_as_percent_of_their_mean_size": 5.4}, "RPBE against r²SCAN+rVV10": {"on_each_member's_sign": {"agree": 1, "disagree": 1}, "on_each_pair's_order": {"agree": 1, "disagree": 0}, "mean_difference": 0.355, "mean_absolute_difference_as_percent_of_the_mean_size": 100.0, "mean_absolute_difference_in_changes_between_members_as_percent_of_their_mean_size": 73.0}}}, {"quantity": "the reaction energy, in eV", "methods_and_checks": [{"for": ["H₂O"], "about": "Plane-wave PAW DFT on slabs in VASP 6.6.1, with no zero-point terms. A learned potential proposed the structures, r²SCAN+rVV10 converged them, and any other method is a single point on those. Where 17 saddles from the same search were set against experiments, mostly for small molecules on silicon and metals, r²SCAN+rVV10's energy from the gas was off by 0.38 eV on average (70% of their mean size), and too low in 16. Against seven measured activation energies of eliminations from silanes, halodisilanes and germanes in the gas, r²SCAN+rVV10 with zero-point terms was off by 0.18 eV on average (8%), and missed our mark on the changes between like reactions (0.28 eV off, or about 100% of their mean size). On those molecules ωB97M-V (7%) and CCSD(T) (5%) met our marks. The highest step of one atom's removal didn't predict the measured activation energies of eight whole etches of Si and SiO₂, and missed our mark. Three of those, all by halogens or their atoms, had a stage for which no path to a stable product was found, and the other five were off by 0.8 eV on average (about 80%). These checks, and any counts of repeated searches, are from calculations in our DFT code, another code. The quickest 26 of 28 steps that were searched afresh in both codes had the same sort of outcome, though in one a search found only a part of the path. Their r²SCAN+rVV10 barriers and other energies differed by a mean 0.018 eV (under 2%), and by at most 0.05 eV but for two reaction energies (0.13 and 0.28 eV), whose searches probably found different products. The other 2 weren't compared. RPBE has no dispersion term, so can put a state that dispersion binds, as it does a large adsorbed molecule, far too high. The methods' agreement is therefore also counted without it. A relay comes back unchanged, so it can't change this energy. Any differences here only show which forms of the surface and the product each case's search found."}, {"for": ["none"], "about": "Plane-wave PAW DFT on slabs in VASP 6.6.1, with no zero-point terms. A learned potential proposed the structures, r²SCAN+rVV10 converged them, and any other method is a single point on those. Where 17 saddles from the same search were set against experiments, mostly for small molecules on silicon and metals, r²SCAN+rVV10's energy from the gas was off by 0.38 eV on average (70% of their mean size), and too low in 16. Against seven measured activation energies of eliminations from silanes, halodisilanes and germanes in the gas, r²SCAN+rVV10 with zero-point terms was off by 0.18 eV on average (8%), and missed our mark on the changes between like reactions (0.28 eV off, or about 100% of their mean size). On those molecules ωB97M-V (7%) and CCSD(T) (5%) met our marks. The highest step of one atom's removal didn't predict the measured activation energies of eight whole etches of Si and SiO₂, and missed our mark. Three of those, all by halogens or their atoms, had a stage for which no path to a stable product was found, and the other five were off by 0.8 eV on average (about 80%). These checks, and any counts of repeated searches, are from calculations in our DFT code, another code. The quickest 26 of 28 steps that were searched afresh in both codes had the same sort of outcome, though in one a search found only a part of the path. Their r²SCAN+rVV10 barriers and other energies differed by a mean 0.018 eV (under 2%), and by at most 0.05 eV but for two reaction energies (0.13 and 0.28 eV), whose searches probably found different products. The other 2 weren't compared. RPBE has no dispersion term, so can put a state that dispersion binds, as it does a large adsorbed molecule, far too high. The methods' agreement is therefore also counted without it. A value “on a cluster” is a hybrid's on the slab, corrected to the named method on a cluster that is cut from it, and so isn't independent of that hybrid's. A relay comes back unchanged, so it can't change this energy. Any differences here only show which forms of the surface and the product each case's search found."}], "members": [{"member": "H₂O", "note": "Its own record lists a doubt.", "r²SCAN+rVV10": 1.43, "HSE06-D3(BJ)": 1.55, "rev-vdW-DF2": 1.28, "RPBE": 1.58}, {"member": "none", "note": "Its own record lists a doubt.", "r²SCAN+rVV10": 1.43, "CCSD(T) on a cluster": 1.54, "HSE06-D3(BJ)": 1.55, "rev-vdW-DF2": 1.28, "RPBE": 1.58, "ωB97M-V on a cluster": 1.51}], "agreement": {"margin": 0.03, "all methods but RPBE and CCSD(T) on a cluster and ωB97M-V on a cluster": {"on_each_member's_sign": {"agree": 2, "disagree": 0}, "on_each_pair's_order": {"agree": 0, "disagree": 0, "too_close_to_tell": 1}}, "all methods": {"on_each_member's_sign": {"agree": 2, "disagree": 0}, "on_each_pair's_order": {"agree": 0, "disagree": 0, "too_close_to_tell": 1}}, "HSE06-D3(BJ) against r²SCAN+rVV10": {"on_each_member's_sign": {"agree": 2, "disagree": 0}, "on_each_pair's_order": {"agree": 0, "disagree": 0, "too_close_to_tell": 1}, "mean_difference": 0.12, "mean_absolute_difference_as_percent_of_the_mean_size": 8.4, "mean_absolute_difference_in_changes_between_members_as_percent_of_their_mean_size": null}, "rev-vdW-DF2 against r²SCAN+rVV10": {"on_each_member's_sign": {"agree": 2, "disagree": 0}, "on_each_pair's_order": {"agree": 0, "disagree": 0, "too_close_to_tell": 1}, "mean_difference": -0.15, "mean_absolute_difference_as_percent_of_the_mean_size": 10.5, "mean_absolute_difference_in_changes_between_members_as_percent_of_their_mean_size": null}, "RPBE against r²SCAN+rVV10": {"on_each_member's_sign": {"agree": 2, "disagree": 0}, "on_each_pair's_order": {"agree": 0, "disagree": 0, "too_close_to_tell": 1}, "mean_difference": 0.15, "mean_absolute_difference_as_percent_of_the_mean_size": 10.5, "mean_absolute_difference_in_changes_between_members_as_percent_of_their_mean_size": null}}}]}